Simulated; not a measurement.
{"formula": "BeSiAsP", "space_group": "I2_12_12_1", "property": "Pockels effect", "method": {"name": "r²SCAN perturbation theory for χ⁽²⁾, the Raman tensors, the Born charges and the vibrations at Γ, in a clamped cell at 0 K and at low optical frequency", "program": "The DFT code, with our own scripts for combining those by Veithen, Gonze and Ghosez's formula", "known_error": "In our tests on three crystals whose gaps in r²SCAN are under 1.5 eV, CdSe's r was 0.9 times the measured one, GaAs's 1.4 times, and CuCl's had the wrong sign."}, "notes": ["r is in Voigt's notation, with x, y and z along a, b and c. Symmetry gives the entries that aren't listed, and all change sign in the inverted crystal.", "Each largest value is over all polarisations of the light and directions of the field. The field's sense, which isn't given, is the one that makes r positive, and its parts' signs follow that.", "A field E changes the refractive index n by −n³rE/2.", "The remaining notes are on the crystal's structure and ground state.", "The gap in r²SCAN is typically 20 to 30% too narrow, by our tests."], "structure": {"cell": {"a": 5.221, "b": 5.233, "c": 10.416}, "sites": [["Be", "4c", 0, 0.25, 0.119], ["Si", "4c", 0, 0.25, 0.6213], ["As", "4a", 0.7692, 0, 0.25], ["P", "4b", 0.25, 0.0107, 0]], "relaxed_in": "r²SCAN", "starting_structure": "a calculated one from the Open Quantum Materials Database"}, "values": {"largest_r_pm_per_V": 0.96, "largest_n3r_pm_per_V": 26.7, "largest_n3r_over_the_permittivity_along_the_field_pm_per_V": 2.6, "of_the_largest_r": {"light_polarised": "at θ = 57° from z and φ = 46° from x", "field": "at θ = 51° from z and φ = 42° from x", "electrons_part_pm_per_V": 1.31, "ions_part_pm_per_V": -0.35, "clamped_permittivity_along_the_field": 10.3, "vibrations_that_give_most": [{"frequency_cm-1": 561, "part_pm_per_V": -0.15, "kinetic_energy": "77% on Be and 16% on P"}, {"frequency_cm-1": 546, "part_pm_per_V": -0.15, "kinetic_energy": "80% on Be and 12% on P"}, {"frequency_cm-1": 550, "part_pm_per_V": -0.14, "kinetic_energy": "77% on Be and 20% on P"}]}, "r_pm_per_V": {"r63": -0.87, "r41": -0.84, "r52": -0.79}, "electrons_parts_pm_per_V": {"r63": -1.15, "r41": -1.14, "r52": -1.13}, "ions_parts_pm_per_V": {"r63": 0.28, "r41": 0.29, "r52": 0.34}, "refractive_indices_for_light_polarised": {"along a": 3.023, "along b": 3.017, "along c": 3.038}}, "ground_state": {"method": "r²SCAN", "program": "dft", "energy_above_hull_meV_per_atom": 8, "magnetic_order": "none"}, "notes_on_the_results": {"notes": ["The electrons' response keeps r²SCAN's own gap, which is about 1.4 eV on its k-mesh, though a mesh can miss the band edges. The cell is clamped, as above its acoustic resonances, so the part that a piezoelectric strain adds is left out.", "The product n³r is largest for about the same light and field as r.", "The ratio of n³r to the clamped permittivity along the field is largest for about the same light and field as r."]}, "run_times": {"this_property": ["r²SCAN DFPT Raman tensors and χ⁽²⁾ with their ground state (8 atoms, 5×5×5 k-mesh, 10×10×10 k-mesh for the density and further k-points of its own for the field's response): 3.7 min on 16 vCPUs (AMD EPYC).", "r²SCAN DFPT Γ-point phonons, permittivity and Born charges with their ground state (8 atoms, 144 k-points, 9×9×9 k-mesh for the density and further k-points of its own for the field's response): 36 s on 16 vCPUs (AMD EPYC).", "Together these used 69 vCPU-minutes."]}}